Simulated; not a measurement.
{"formula": "CoMn2TiO6", "space_group": "R3", "property": "spontaneous polarisation and its reversal", "method": {"name": "r²SCAN+U (U = 2.3 eV on Co, 1.7 eV on Mn and 1.4 eV on Ti), with a search for a non-polar structure from which the Berry phase could be followed, at 0 K", "program": "The DFT code, with our own scripts for that search", "known_error": "The error of these figures isn't known, since our tests against measurement counted no such run."}, "notes": ["Of three far references that were found, DFT was given only the one that a learned potential, PET-OMat, chose after relaxing each itself. No value here is the potential's.", "References were sought only in the crystal's primitive cell. An antipolar order that needs a larger cell wasn't tried, and could lie far lower, even below the crystal.", "The search can miss a real ferroelectric, as in our tests it did NaNO₂, which reverses by turning its groups.", "The remaining notes are on the crystal's structure and ground state.", "In our tests on oxides, the gap in r²SCAN with a U missed measured ones by 0.5 eV on average, and was about as often too wide as too narrow.", "r²SCAN+U can choose the wrong magnetic order, or give one to a crystal that really has none."], "caution": "Some of these results are doubtful; see the notes after them.", "structure": {"cell": {"a": 5.05, "c": 14.022}, "sites": [["Co", "3a", 0, 0, 0], ["Mn", "3a", 0, 0, 0.2069], ["Mn", "3a", 0, 0, 0.7183], ["Ti", "3a", 0, 0, 0.5129], ["O", "9b", 0.0223, 0.3775, 0.7852], ["O", "9b", 0.0382, 0.6936, 0.2741]], "relaxed_in": "r²SCAN+U (U = 2.3 eV on Co, 1.7 eV on Mn and 1.4 eV on Ti)", "starting_structure": "a calculated one from the Alexandria database"}, "values": {"spontaneous_polarisation_μC_per_cm2": null, "switching_barrier_upper_bound_meV_per_atom": null, "polar_well_depth_upper_bound_meV_per_atom": null, "ideal_switching_field_upper_bound_MV_per_cm": null}, "ground_state": {"method": "r²SCAN+U", "program": "dft", "energy_above_hull_meV_per_atom": 38, "magnetic_order": "ferrimagnetic"}, "notes_on_the_results": {"notes": ["This run failed a check, so its figures are only in these notes, as calculated, and aren't given as values. The non-polar structure that was found is so distant that, without a firm path to it, it says little of the polar well.", "No polarisation or barrier is given. The reference is a non-polar structure halfway to the reversed crystal, but its moments aren't the crystal's. Each atom is taken straight to a nearby place of its kind in the reversed copy, so routes on which a group turns far, and most on which layers slide, aren't tried.", "Relaxed with its symmetry held, the reference has space group C2/m, and came out 314 meV per atom above the crystal.", "With its own axes and origin, it has a = 7.425 Å, b = 5.714 Å, c = 5.459 Å and beta = 114.6°, with Co at 2a (0, 0, 0), Mn at 2b (0, 0.5, 0), Mn at 2c (0, 0, 0.5), Ti at 2d (0, 0.5, 0.5), O at 4i (0.2498, 0, 0.5023) and O at 8j (0.0715, 0.2426, 0.778).", "The reference lies so high that it says little of how firmly the crystal is polar, and no depth is given for the polar well.", "The search found only far references, which take a large shear, or a shift of over 1.2 Å for some atom or 0.56 Å as a root mean square. A real crystal may well not switch by so long a route.", "With a U this crystal's electrons have several states, which weren't searched again in the reference. That could therefore lie lower, so its energy, the well's depth and the field aren't given as values. Where a reference slides back into the crystal, it is relaxed again from a symmetric filling of the orbitals, which can leave it tens of meV per atom too high."]}, "run_times": {"this_property": ["The learned potential PET-OMat, screening of polarisation-switching paths (10 atoms, 3 paths): 25 s on 4 vCPUs (AMD EPYC).", "r²SCAN+U relaxation, 2 runs (10 atoms, spin-polarised): 49 s (180 k-points, 6 steps) and 3.9 min (210 k-points, 16 steps) on 16 vCPUs (Intel Xeon).", "r²SCAN+U single point (10 atoms, 384 k-points, spin-polarised): 43 s on 16 vCPUs (Intel Xeon).", "r²SCAN+U single point with band energies, 2 runs (10 atoms, 384 k-points, spin-polarised): 48 s (bands at 98 k-points) and 73 s (bands at 563 k-points) on 16 vCPUs (Intel Xeon).", "Together these used 2.0 vCPU-hours."]}}